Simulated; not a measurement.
{"formula": "BaPdInGe2", "space_group": "I4mm", "property": "relaxed structure and formation energy", "method": {"name": "r²SCAN", "program": "dft", "known_error": "On alloys and other crystals with few anions or none in our tests, it missed measured formation enthalpies by 0.05 eV per atom and volumes by 1.5% on average. Its competing phases and elements may have used any of our builds. Put on one zero, their energies agreed within 0.13 meV per atom in nine of ten, but about one magnetic run in fifty ended in another state."}, "notes": ["A learned potential took the relaxation's first steps, and DFT finished it. No distortion of lower symmetry was looked for, except any that an order of spins or orbitals brings, so the crystal may be unstable against one.", "The hull is built from a list of measured and predicted phases of these elements, in the same method. Most of those were relaxed by a learned potential and then loosely by DFT, which in a few left the potential's cell as it was.", "In our tests the cohesive energies of 22 transition metals missed by 0.4 eV per atom on average, and a compound carries its elements' errors in proportion.", "The states at the Fermi level are averaged over about 0.1 eV.", "Our list of phases has no other structure of this formula, so none was compared."], "values": {"formation_energy_eV_per_atom": -0.569, "energy_above_hull_meV_per_atom": 51, "cohesive_energy_eV_per_atom": 3.83, "band_gap_eV": 0.0, "states_at_fermi_level_per_eV_per_atom": 0.34, "unenhanced_sommerfeld_coefficient_mJ_per_K2_per_mol_of_atoms": 0.79, "density_g_per_cm3": 7.07, "volume_Å3_per_atom": 23.68, "magnetic_order": "none", "dimensions_of_bonding": 3, "is_polar": true, "nearest_neighbours_Å": {"Pd–Ge": 2.55, "Pd–In": 2.75, "Ba–Ge": 3.5}, "neighbours": {"Ba": "8 Ge (4 at 3.50 and 4 at 3.62 Å), 4 In at 3.51 Å and 5 Pd (4 at 3.70 and 1 at 3.73 Å)", "Pd": "4 Ge at 2.55 Å, 1 In at 2.75 Å and 5 Ba (4 at 3.70 and 1 at 3.73 Å)", "In": "1 Pd at 2.75 Å, 4 Ge at 2.86 Å and 4 Ba at 3.51 Å", "Ge": "2 Pd at 2.55 Å (135° apart), 2 In at 2.86 Å, 4 Ge at 3.33 Å and 4 Ba (2 at 3.50 and 2 at 3.62 Å)"}, "lowest_mixture_of_other_formulas": [{"formula": "BaGe2", "space_group": "Pnma", "share_of_atoms": 0.5, "formation_energy_eV_per_atom": -0.631, "structure_is_from": "the Materials Project"}, {"formula": "Pd2In3", "space_group": "P-3m1", "share_of_atoms": 0.333, "formation_energy_eV_per_atom": -0.556, "structure_is_from": "the Materials Project"}, {"formula": "BaPd2Ge2", "space_group": "Cmcm", "share_of_atoms": 0.167, "formation_energy_eV_per_atom": -0.717, "structure_is_from": "Alexandria"}], "energy_above_that_mixture_meV_per_atom": 51}, "structure": {"cell": {"a": 4.703, "c": 10.706}, "sites": [["Ba", "2a", 0, 0, 0], ["Pd", "2a", 0, 0, 0.3488], ["In", "2a", 0, 0, 0.6053], ["Ge", "4b", 0, 0.5, 0.2573]], "relaxed_in": "r²SCAN", "before_relaxation": {"source": "a calculated one from the Open Quantum Materials Database", "space_group": "I4mm", "cell": {"a": 4.733, "c": 10.845}, "sites": [["Ba", "2a", 0, 0, 0], ["Pd", "2a", 0, 0, 0.351], ["In", "2a", 0, 0, 0.6054], ["Ge", "4b", 0, 0.5, 0.2577]]}}, "notes_on_the_results": {"notes": ["The formation energy is relative to bcc Ba, fcc Pd (ferromagnetic in r²SCAN, unlike the real metal; the moments lower that metal by about 10 meV per Pd atom), tetragonal In and diamond Ge.", "No moments survive from a start with parallel spins."]}, "run_times": {"relaxation_and_ground_state": ["The learned potential PET-MAD, first guess at the structure, which DFT may not use (5 atoms): 10 s on 4 vCPUs (AMD EPYC).", "r²SCAN single point, 4 runs (5 atoms): from 7 s (256 k-points, light settings) to 15 s (864 k-points) on 4 vCPUs (AMD EPYC), summing to 42 s.", "r²SCAN relaxation (5 atoms, 400 k-points, 5 steps): 16 s on 4 vCPUs (AMD EPYC).", "r²SCAN relaxation (5 atoms, 864 k-points, 4 steps): 14 s on 16 vCPUs (AMD EPYC).", "r²SCAN single point with band energies (5 atoms, 400 k-points, bands at 172 k-points): 20 s on 4 vCPUs (AMD EPYC).", "Together these used 9.6 vCPU-minutes."]}}